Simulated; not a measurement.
{"formula": "La2Pd3CuZn4", "space_group": "P-4m2", "property": "orbital make-up of the electronic states", "method": {"name": "r²SCAN, with Löwdin's projections of the states", "program": "our DFT code", "known_error": "In our tests on 61 crystals, our DFT code and VASP agreed within 0.05 eV on a centre and 1 point on a share nine times in ten, but another choice of orbitals often changes a share by 10 to 60% of itself, and typically moves a centre by 0.1 eV, or by 0.3 for an early metal's d and 0.7 for a metal's p."}, "notes": ["Our DFT code projects the states on free atoms' orbitals, made orthogonal by Löwdin's method, and our own script averages over energy, so counts and shares are approximate.", "A shell's centre is the mean energy of the middle 80% of its filled states, over all its element's atoms, and its marks are the means around their 10% and 90% points. Its count includes its share of the bonds, so a formally empty shell has one too.", "In our tests against measurement (in arXiv:1505.05245 and arXiv:2007.11150), r²SCAN put the d states of Zn and Cd 1.6 to 3.2 eV too high.", "Energies are from the Fermi level, and states are counted down to −12 eV, or −17 for La 5d and Zn 3d. A shell may have gaps between its marks, so its centre is a mean and needn't be a level. Weight in a distant band can pull a mark far out, and the centre too.", "Densities of states are of both spins, and are converged to about 5%, except beside narrow peaks and in dips. Those at the Fermi level are averaged over about 0.1 eV, so beside a steep edge they take in its tail.", "The d shell of La is wide enough to take in part of the neighbours' states, so its weight in the filled states and at the Fermi level can be too high.", "The f shell of La is empty in the free atom, so its count is mixed in from other states, and its weight in the filled states and at the Fermi level depends much on the projection."], "caution": "Some of these results are doubtful; see the notes after them.", "structure": {"cell": {"a": 4.325, "c": 10.228}, "sites": [["La", "2g", 0, 0.5, 0.2417], ["Pd", "1a", 0, 0, 0], ["Pd", "2g", 0, 0.5, 0.6328], ["Cu", "1b", 0.5, 0.5, 0], ["Zn", "1c", 0.5, 0.5, 0.5], ["Zn", "1d", 0, 0, 0.5], ["Zn", "2g", 0, 0.5, 0.8791]], "relaxed_in": "r²SCAN", "starting_structure": "a calculated one from the Alexandria database"}, "values": {"filled_shells": {"La 5d": {"electrons_per_atom": 2.3, "centre_eV": -2.38, "lower_mark_eV": -5.8, "upper_mark_eV": -0.2}, "La 4f": {"electrons_per_atom": 0.2, "centre_eV": -1.87, "lower_mark_eV": -4.7, "upper_mark_eV": -0.2}, "Pd 4d": {"electrons_per_atom": 9.5, "centre_eV": -3.25, "lower_mark_eV": -4.7, "upper_mark_eV": -2.3}, "Cu 3d": {"electrons_per_atom": 9.8, "centre_eV": -3.04, "lower_mark_eV": -3.9, "upper_mark_eV": -2.5}, "Zn 3d": {"electrons_per_atom": 10.0, "centre_eV": -7.36, "lower_mark_eV": -7.5, "upper_mark_eV": -7.0}}, "states_at_the_fermi_level_per_eV_per_atom": 0.54, "mean_states_per_eV_per_atom_in_ranges_from_the_fermi_level": {"−1.5 to 0 eV": 0.4, "−0.3 to 0 eV": 0.53, "0 to 0.3 eV": 0.55, "0 to 1.5 eV": 0.65}, "shares_at_the_fermi_level_percent": {"La 5d": 40, "Pd 4d": 9, "La 4f": 4, "Cu 3d": 2, "Zn 3d": 1, "the rest": 45}, "states_at_the_fermi_level_per_eV_per_atom_of_its_element": {"La 5d": 1.08, "La 4f": 0.11, "Pd 4d": 0.17, "Cu 3d": 0.083, "Zn 3d": 0.008}}, "ground_state": {"method": "r²SCAN", "program": "our DFT code", "energy_above_hull_meV_per_atom": 43, "magnetic_order": "none"}, "notes_on_the_results": {"notes": ["Within 1.5 eV of the Fermi level the density of states, per eV and atom and averaged over about 0.1 eV, is highest (0.84) at +0.65 eV. Within 1.5 eV of the Fermi level it is lowest (0.29) at −1.25 eV.", "The rest of the states lies in shells that aren't named, such as most elements' outer s, or in no orbital, as between the atoms. At the Fermi level it is so large that the named shells are a poor description. Most metals' empty p shells aren't projected on, so their neighbours' counts and shares take in part of that weight."]}, "run_times": {"this_property": ["Our DFT code, r²SCAN single point with density of states (10 atoms, 256 k-points, 1,575-point k-mesh for the density of states): 43 s on 16 vCPUs (AMD EPYC)."]}}